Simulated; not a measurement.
{"formula": "Sc2GeSiO7", "space_group": "C2/m", "property": "random alloy", "of": {"alloy": "Sc2(Ge1-xSix)2O7", "x": 0.5}, "method": {"name": "r²SCAN on a special quasirandom cell of 110 atoms, at 0 K and without the entropy of mixing; the gap is HSE06's without spin–orbit coupling, self-consistent on one k-point, plus what a dense mesh adds in the end members, and with degenerate band edges averaged", "program": "The DFT code, and icet 4.0 for the arrangement", "known_error": "In our tests on 19 crystals other than halides to which it gave over 6 eV, HSE06 missed the measured gap, mostly an edge of absorption, by 0.65 eV on average, and was usually too narrow; in 15 alloys, mostly of tetrahedral semiconductors, its bowing was 0.2 eV off on average."}, "notes": ["The distances are means over each shared site's 4 nearest atoms.", "Coordinates of k are in the reciprocal axes of the conventional cell."], "values": {"band_gap_eV": 6.43, "band_gap_with_spin_orbit_eV": 6.43, "gap_type": "indirect", "valence_top_at": "Γ", "conduction_bottom_at": "zone-boundary point k = (0, 1, 0)", "least_direct_gap_eV": 6.62, "bowing_at_this_x_eV": 0.12, "end_members_gaps_in_this_structure_eV": {"Sc2Ge2O7": 6.34, "Sc2Si2O7": 6.39}, "mixing_energy_meV_per_atom": 4.4, "interaction_parameter_eV_per_shared_site": 0.096, "formation_energy_eV_per_atom": -3.096, "density_g_per_cm3": 3.82, "volume_Å3_per_atom": 11.97, "volume_above_vegards_law_percent": -0.1, "mean_nearest_neighbour_distances_Å": {"Ge–O": 1.74, "Si–O": 1.63}}, "structure": {"cell": {"a": 6.536, "b": 8.595, "c": 4.805, "beta": 102.72}, "sites": [["Sc", "4g", 0, 0.3093, 0], [{"Ge": 0.5, "Si": 0.5}, "4i", 0.2301, 0, 0.4064], ["O", "2c", 0, 0, 0.5], ["O", "4i", 0.4025, 0, 0.7255], ["O", "8j", 0.2372, 0.1623, 0.2097]], "relaxed_in": "r²SCAN", "starting_structure": "one between the relaxed Sc2Ge2O7 and Sc2Si2O7, both begun in the structure of Sc2Ge2O7, which is a calculated one from the Open Quantum Materials Database"}, "ground_state": {"method": "r²SCAN", "program": "dft", "energy_above_hull_meV_per_atom": 10}, "notes_on_the_results": {"notes": ["The bowing is of the gap from Γ to zone-boundary point k = (0, 1, 0), which is 6.53 eV in Sc2Ge2O7 and 6.39 in Sc2Si2O7.", "Among measured and predicted phases the hull is of Sc2Ge2O7 (Fd-3m) and Sc2Si2O7 (C2/m), and lies 6 meV per atom below the end members in this structure, from which the mixing energy is taken.", "The structure is the supercell's average, in Sc2Ge2O7's symmetry, and the atoms lie up to 0.31 Å from its sites. A learned potential took the relaxation's first steps, and DFT finished it.", "The formation energy is relative to hcp Sc (ferromagnetic in r²SCAN, unlike the real metal; the moments lower that metal by about 40 meV per Sc atom), diamond Si, diamond Ge and O₂ molecules."]}, "run_times": {"this_property": ["r²SCAN single point, 2 runs (11 atoms): 6 s (80 k-points, spin-polarised) and 10 s (270 k-points) on 4 vCPUs (AMD EPYC).", "r²SCAN relaxation (11 atoms, 80 k-points, 4 steps): 6 s on 4 vCPUs (AMD EPYC).", "r²SCAN single point with band energies (11 atoms, 80 k-points, bands at 147 k-points): 7 s on 16 vCPUs (AMD EPYC).", "r²SCAN single point with band energies (11 atoms, 80 k-points, bands at 31 k-points): 7 s on 4 vCPUs (AMD EPYC).", "The learned potential PET-MAD, first guess at the structure, which DFT may not use (11 atoms): 13 s on 4 vCPUs (AMD EPYC).", "r²SCAN single point, 4 runs (11 atoms): from 9 s (80 k-points) to 17 s (324 k-points) on 4 vCPUs, summing to 52 s.", "r²SCAN relaxation (11 atoms, 80 k-points, 4 steps): 13 s on 4 vCPUs (Intel Xeon).", "r²SCAN relaxation (110 atoms, 2×2×2 k-mesh, 6 steps): 94 s on 16 vCPUs (Intel Xeon).", "r²SCAN single point with band energies, 2 runs: 6 s (11 atoms, 80 k-points, bands at 145 k-points) and 39 s (110 atoms, 1 k-point, bands at 6 k-points) on 16 vCPUs (Intel Xeon).", "r²SCAN single point with band energies, 3 runs (11 atoms): from 6 s (10 k-points, bands at 5 k-points) to 7 s (80 k-points, bands at 11 k-points) on 4 vCPUs (Intel Xeon), summing to 19 s.", "The learned potential PET-MAD, relaxations of the shaken end members, with the choice of their supercell (110 atoms): 62 s on 4 vCPUs (AMD EPYC).", "HSE06 single point with band energies, 4 runs (11 atoms, bands at 5 k-points): from 8 s (48 k-points) to 22 s (10 k-points) on 16 vCPUs, summing to 46 s.", "icet and the learned potential PET-MAD, search for a special quasirandom structure, and its relaxation to start DFT from (110 atoms): 63 s on 4 vCPUs (AMD EPYC).", "r²SCAN+SOC single point with band energies, 2 runs (11 atoms, 10 k-points, bands at 5 k-points): 12 to 14 s each on 4 vCPUs (Intel Xeon).", "HSE06 single point with unfolded bands (110 atoms, 1 k-point, bands at 5 k-points): 25 min on 16 vCPUs (Intel Xeon).", "Together these used 7.7 vCPU-hours.", "Its runs, timed or not, include those on its pure end members."]}}